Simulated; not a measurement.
{"formula": "Tl4Y3NpSe8", "space_group": "R-3m", "property": "magnetic ordering temperature, exchange couplings and magnons", "method": {"name": "r²SCAN linear response, with a classical Monte Carlo", "program": "The DFT code and UppASD 6.0.2", "known_error": "Our tests had too few crystals with such spins to give its error."}, "notes": ["These values belong to the calculated collinear order, which may well not be the real one, and another order would have others.", "The spins are turned slightly, with all the electrons free to relax, and the energy is mapped on E = −Σ J e·e over pairs of unit vectors, so a positive J favours parallel spins.", "The response is on a k-mesh of 50 points, with 172 empty bands and a smearing of 0.05 eV.", "The Curie–Weiss temperature is much rougher than an ordering temperature, and can have the wrong sign where couplings compete.", "With the same couplings, quantum spins S would have mean-field and Curie–Weiss temperatures (S + 1)/S times as large as these classical ones.", "The remaining notes are on the crystal's structure and ground state.", "A partly filled 5f shell has several states in r²SCAN, and a calculation can end in one that is up to 0.1 eV per atom above the lowest, with another gap and another ranking of the magnetic orders.", "The ground state's moments on neptunium are the spins alone, without the orbital moments that spin–orbit coupling brings. The real moments on neptunium, and their order, may be quite different, or they may vanish.", "r²SCAN puts the filled 5f levels of neptunium too high and the empty ones too low, so the real gap may be much wider than r²SCAN's.", "With spin–orbit coupling a gap in r²SCAN+rVV10 is usually too narrow, so it needn't be nearer the real one than the gap without.", "r²SCAN+rVV10 can choose the wrong magnetic order, or give one to a crystal that really has none."], "caution": "Some of these results are doubtful; see the notes after them.", "structure": {"cell": {"a": 8.348, "c": 23.018}, "sites": [["Tl", "3a", 0, 0, 0], ["Tl", "9e", 0.5, 0, 0], ["Y", "9d", 0.5, 0, 0.5], ["Np", "3b", 0, 0, 0.5], ["Se", "6c", 0, 0, 0.2353], ["Se", "18h", 0.1638, 0.8362, 0.0975]], "relaxed_in": "r²SCAN+rVV10", "starting_structure": "a calculated one from the Alexandria database"}, "values": {"curie_temperature_K": null}, "ground_state": {"method": "r²SCAN+rVV10", "program": "dft", "energy_above_hull_meV_per_atom": 2, "magnetic_order": "ferromagnetic", "kind_of_order_is_decided_in_this_method": false}, "notes_on_the_results": {"notes": ["Because of the f moments of Np, none of the figures below is given as a value.", "In this calculation it is an insulator. Its spins are Np 4.00 μB, with what they induce around them. Spin–orbit coupling is left out, and the functional describes the f moments of Np badly, so what follows may be far from the truth.", "The chief couplings in meV, each with the first atom's number of such neighbours: Np–Np −0.20 (6 at 8.35 Å), −0.03 (6 at 9.06 Å).", "All of one atom's couplings add up to: Np −1.25 meV. The model fades them out between 7 and 14 Å, and each sum is of the faded ones, though the chief couplings are given whole.", "Cooled in UppASD, the model ends in a spiral or canted state, 0.89 meV per spin below this order. In that state the Np–Np pairs at 8.35 Å that are parallel in this order have a mean cosine of −0.50, and the Np–Np pairs at 9.06 Å that are parallel in this order have a mean cosine of 0.00.", "In a classical Monte Carlo (UppASD) the cooled state orders at 0.64 K, against 2.1 K in mean field. That state isn't the collinear order that was calculated. Couplings from small turns may not hold so far from the calculated order, so they suggest only that turning some spins would lower it. In one direction its order has next to no stiffness, since its layers or chains are hardly coupled or since couplings cancel, and a lone layer or chain of such spins never quite orders. So the Monte Carlo's figure is only an estimate: the temperature at which the order spreads across the finite sample that was simulated, or across one of its layers. Whether and where the real crystal orders would depend on its anisotropy and on quantum fluctuations, which are left out. The Curie–Weiss temperature is −4.8 K for these classical spins.", "In our tests this response put near neighbours' couplings up to about 4 meV too far in favour of the order that it started from. With couplings as weak as these, that can decide whether the order is stable, and raise its temperature and its magnons' energies and speeds.", "The remaining notes are on the crystal's structure and ground state.", "The magnetic order is undecided, since the lowest states are too close to rank with confidence.", "The magnetic order is in doubt, since the runs that ranked the orders may have filled the orbitals differently."]}, "run_times": {"this_property": ["r²SCAN single point (16 atoms, 50 k-points, spin-polarised, light settings): 71 s on 4 vCPUs (Intel Xeon).", "r²SCAN single point with exchange couplings (16 atoms, 50 k-points, spin-polarised): 5.8 min on 16 vCPUs (Intel Xeon).", "UppASD, classical Heisenberg Monte Carlo temperature scan with the model's ground state (1 spin and 9 couplings per cell, supercells of some thousands of spins): 33 s on 16 vCPUs (Intel Xeon).", "Together these used 1.8 vCPU-hours."]}}